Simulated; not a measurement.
{"formula": "Y6MgSn2S14", "space_group": "P3", "property": "spin–orbit splittings at the band edges", "method": {"name": "r²SCAN with spin–orbit coupling", "program": "dft", "known_error": "In our tests on 11 semiconductors with no atom heavier than tellurium, r²SCAN's split-off energies were typically 5% under the measured ones (in Carrier and Wei, arXiv:cond-mat/0403409), while its gaps are usually too narrow, and its spin splittings have had only one test against measurement (Sakano et al., arXiv:1205.3005)."}, "notes": ["The bands, and so the gap, were made self-consistent with spin–orbit coupling, with no atom moved.", "Coordinates of k are in the reciprocal axes of the conventional cell.", "The remaining notes are on the crystal's structure and ground state.", "The gap in r²SCAN is typically 20 to 30% too narrow, by our tests."], "caution": "The crystal's structure or ground state is in some doubt; see the notes after the results.", "structure": {"cell": {"a": 9.714, "c": 6.223}, "sites": [["Y", "3d", 0.1532, 0.3578, 0], ["Y", "3d", 0.3642, 0.2116, 0.5122], ["Mg", "1a", 0, 0, 0.3326], ["Sn", "1b", "1/3", "2/3", 0.4379], ["Sn", "1c", "2/3", "1/3", 0.9498], ["S", "1b", "1/3", "2/3", 0.8203], ["S", "1c", "2/3", "1/3", 0.3303], ["S", "3d", 0.1104, 0.2507, 0.583], ["S", "3d", 0.0822, 0.5603, 0.2584], ["S", "3d", 0.2504, 0.1381, 0.105], ["S", "3d", 0.5193, 0.0821, 0.7695]], "relaxed_in": "r²SCAN", "starting_structure": "a guess, made by putting other elements into a known structure and scaling its cell"}, "values": {"r²SCAN_gap_without_the_coupling_eV": 2.26, "r²SCAN_gap_with_the_coupling_eV": 2.24, "valence_top_at": "near k = (0, 0, 0.35)", "conduction_bottom_at": "near k = (0, 0, 0.35)", "valence_spin_splitting_meV": 37, "conduction_spin_splitting_meV": 1}, "ground_state": {"method": "r²SCAN", "program": "dft", "energy_above_hull_meV_per_atom": 31, "magnetic_order": "none"}, "notes_on_the_results": {"notes": ["Without the coupling, neither edge is a threefold level that lies clear of the other bands, so no split-off energy is given.", "Spins at the valence edge: the band's two branches lie 37 meV apart. The edge lies 0.168 Å⁻¹ from A, where time reversal makes them meet, and 44 meV higher than the band there. That is more than the splitting, so the edge has been moved by something else, and no linear coefficient describes it. Close to A the band's branches part by 2αk, with α of 0.51 eV Å along [0 0 1] and next to nothing across it, which doesn't count as the edge's.", "Spins at the conduction edge: the band's two branches lie within 1 meV of each other. The edge lies 0.147 Å⁻¹ from A, where time reversal makes them meet, and 166 meV lower than the band there. That is more than the splitting, so the edge has been moved by something else, and no linear coefficient describes it.", "The remaining notes are on the crystal's structure and ground state.", "The crystal's relaxation moved far from the starting structure."]}, "run_times": {"this_property": ["r²SCAN+SOC single point with band energies (23 atoms, 24 k-points, with a search for the band edges over many further k-points): 85 s on 16 vCPUs (AMD EPYC)."]}}